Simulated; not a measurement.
{"formula": "C14H12N4O3S", "space_group": "P2_1", "property": "refractive index and optical absorption", "method": {"name": "r²SCAN+rVV10 by independent particles, moved to HSE06's gap, without excitons, local fields, phonons or spin–orbit coupling", "program": "dft", "known_error": "In our tests on three crystals of molecules or rare-gas atoms the refractive index was 6 to 9% too high, partly because their relaxed cells are denser than the measured ones."}, "notes": ["Local fields, which are strong in a molecule or a molecular ion, would lower the index most along its bonds, and can halve the birefringence, though they hardly changed a carbonate's.", "The onsets rest on HSE06's gap, which is too narrow in such crystals, and leave out excitons, which lower a real edge and so take back much of that error, or reverse it. In our two tests, that gap lay 0.3 and 0.4 eV above the measured edge of absorption.", "Coordinates of k are in the reciprocal axes of the conventional cell.", "The remaining notes are on the crystal's structure and ground state.", "In a crystal of molecules, the gap in r²SCAN+rVV10 was typically 35 to 45% narrower than by G₀W₀ in our tests."], "values": {"refractive_index_at_long_wavelengths": 1.88, "electronic_permittivity": 3.53, "refractive_index_at_589_nm": 1.95, "refractive_index_at_589_nm_by_polarisation": {"at 29° from c": 1.66, "along b": 1.99, "at 41° from a": 2.17}, "birefringence_at_long_wavelengths": 0.44, "birefringence_at_589_nm": 0.509, "abbe_number": 14, "onset_of_direct_absorption_at_1_per_μm_eV": 2.97, "onset_above_band_gap_eV": 0.03, "onset_of_direct_absorption_at_10_per_μm_eV": 4.1, "direct_absorption_at_589_nm_per_μm": 0, "efficiency_of_an_ideal_solar_cell_0.5_μm_thick_by_direct_absorption_percent": 4.1}, "structure": {"cell": {"a": 7.581, "b": 10.836, "c": 7.93, "beta": 102.35}, "sites": [["C", "2a", 0.0407, 0, 0.0988], ["C", "2a", 0.0462, 0.1295, 0.1106], ["C", "2a", 0.0775, 0.5702, 0.4888], ["C", "2a", 0.0908, 0.1148, 0.6306], ["C", "2a", 0.1752, 0.9268, 0.1954], ["C", "2a", 0.1947, 0.8953, 0.7107], ["C", "2a", 0.1864, 0.1904, 0.2196], ["C", "2a", 0.2184, 0.0323, 0.7256], ["C", "2a", 0.2449, 0.2868, 0.7517], ["C", "2a", 0.3177, 0.9868, 0.3056], ["C", "2a", 0.3212, 0.117, 0.3166], ["C", "2a", 0.3641, 0.0898, 0.8354], ["C", "2a", 0.3796, 0.2162, 0.8517], ["C", "2a", 0.4422, 0.5352, 0.5137], ["H", "2a", 0.0618, 0.6816, 0.9696], ["H", "2a", 0.0735, 0.457, 0.9871], ["H", "2a", 0.059, 0.4872, 0.561], ["H", "2a", 0.0569, 0.8698, 0.6508], ["H", "2a", 0.2308, 0.8508, 0.8367], ["H", "2a", 0.1364, 0.6442, 0.5756], ["H", "2a", 0.1707, 0.8269, 0.1903], ["H", "2a", 0.1926, 0.2901, 0.2273], ["H", "2a", 0.2516, 0.3865, 0.7613], ["H", "2a", 0.2831, 0.8573, 0.6314], ["H", "2a", 0.494, 0.257, 0.9379], ["H", "2a", 0.4865, 0.7298, 0.512], ["O", "2a", 0.2507, 0.6383, 0.2415], ["O", "2a", 0.4116, 0.5612, 0.9208], ["O", "2a", 0.4475, 0.4202, 0.1189], ["N", "2a", 0.1042, 0.2378, 0.6432], ["N", "2a", 0.4683, 0.9378, 0.4159], ["N", "2a", 0.4771, 0.1455, 0.4343], ["N", "2a", 0.4884, 0.5183, 0.0597], ["S", "2a", 0.2398, 0.529, 0.3532]], "relaxed_in": "r²SCAN+rVV10", "starting_structure": "a measured one from the Crystallography Open Database"}, "ground_state": {"method": "r²SCAN+rVV10", "program": "dft", "energy_above_hull_meV_per_atom": 341, "magnetic_order": "none"}, "notes_on_the_results": {"notes": ["Every transition is moved up by 0.85 eV, which makes the least direct gap 2.96 eV, as in HSE06. The band gap in HSE06 is 2.94 eV, and without phonons nothing is absorbed between the two.", "The transition across r²SCAN+rVV10's least direct gap, at the zone-boundary point k = (0, 0, 0.5), is weak: its Kane energy 2|p|²/m is 0.03 eV, as a mean over polarisations. The first transition at that point whose mean Kane energy is 1 eV or more lies 1.24 eV higher.", "The polarisations' onsets lie close together: their spread, from where one reaches 1 per μm to where all do, is 0.01 eV.", "Up to 10 eV, the mean ε₂, smoothed by 0.1 eV, has 6 peaks, of which the lowest in energy and the most prominent are 0.68 at 3.1 eV, 5.7 at 4.5 eV, 3.9 at 5.5 eV and 4.2 at 6.2 eV.", "Sunlight (AM1.5G) offers 2.2 mA/cm² above the band gap of 2.94 eV, of which a film 500 nm thick on a mirror, with no reflection at its front, absorbs 1.7. With only the radiative loss of a perfect absorber with that gap, a film's efficiency would be 4.1%.", "The remaining notes are on the crystal's structure and ground state.", "Its volume ends 7% smaller than in the measured structure from which it began. The calculation leaves out thermal and zero-point expansion."]}, "run_times": {"this_property": ["HSE06 single point with band energies (68 atoms, 20 k-points, bands at 8 k-points): 91 s on 32 vCPUs (Intel Xeon).", "r²SCAN+rVV10 single point with independent-particle optics (68 atoms, 36 k-points, 18-point k-mesh for the optics, 270 bands, k·p interpolation between the k-points): 99 s on 16 vCPUs (Intel Xeon).", "r²SCAN+rVV10 single point with independent-particle optics (68 atoms, 36 k-points, 1 k-point for the optics, 87 empty bands): 58 s on 16 vCPUs (Intel Xeon).", "Together these used 90 vCPU-minutes."]}}